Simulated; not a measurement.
{"title": "Selective deposition: the packing of a layer of BuSH [butanethiol] on amorphous WO₃ with 4.1 OH per nm² (a model of tungsten's native oxide)", "series": [{"series": "Selective deposition: a layer of BuSH [butanethiol] on each surface", "what_changes": "the surface"}, {"series": "Selective deposition: a layer of each inhibitor on amorphous WO₃ with 4.1 OH per nm² (a model of tungsten's native oxide)", "what_changes": "the inhibitor"}], "layer": "a layer of C₄H₉S from BuSH, held by S–W bonds, in place of some of the face's OH", "equation": "BuSH + OH* → C₄H₉S* + H₂O", "notation": "A star marks what is bound to the surface.", "method": {"slab": "The slab is a free film of fixed area, which a learned potential quenched from the melt, gave three split water molecules on top, and annealed. r²SCAN+rVV10 then relaxed it, and found no lower form in three anneals of 2 ps from 700 K. Its lower part is held, and its back is bare. For this record DFT relaxed all but the 41 held atoms of the slab's 105 (W₂₄H₆O₇₅), in a periodic cell of 13.00 by 13.00 Å at 120° (1.46 nm²) that is 32.5 Å high.", "dft": "Plane-wave PAW DFT, with a cutoff of 540 eV (around which the plane waves fade out), the Γ point alone, Gaussian smearing of 0.01 eV and a dipole correction. Each gas is one molecule in a box, at the same cutoff. Structures were converged on r²SCAN+rVV10's own forces, nearly always to 0.04 eV/Å, and to 0.1 unless a doubt says otherwise, by our optimiser, in which a learned potential only chooses the next point. Each energy is then a single point with a search for lower electronic states, magnetic ones included. The values in HSE06-D3(BJ), optB88-vdW, rev-vdW-DF2 and ωB97M-V are such single points on r²SCAN+rVV10's structures, and not those methods' own minima or saddles.", "form": "Its form is the product of a first reaction on the clean face: condensation of its S–H with the face's O–H group.", "search": "Molecules were added one at a time, from 468 starts in all, which the potential PET-MAD (PET-MAD-S 1.6, learned from r²SCAN without spin), with D3(BJ) added, relaxed and ranked. In that search each took the lowest site that was left, and the earlier ones kept theirs, though DFT may have preferred other sites at each coverage. The best were also annealed from 450 K with a second learned potential. At each listed coverage DFT took a few steps from the best few of each search, and relaxed the lowest. A lower packing may exist."}, "known_errors": ["This method's transition states missed our check against measurements: r²SCAN+rVV10 put 18 of 19, mostly of small molecules on silicon and metals, lower against the gas than experiments do, and was off by 0.38 eV on average (76% of their mean size, or 3.7 decades in a rate at 250 °C), and rev-vdW-DF2 by 0.30 eV (59%). A second check judged r²SCAN+rVV10's mean errors by pass marks that we fixed beforehand. Its measurements are mostly of small molecules, and its desorptions mostly of weakly bound ones, near 200 K. The 55 free-energy barriers to desorption from metals were 22% off, mostly too high, which passes, but is no better than guessing one value for all (rev-vdW-DF2 was 30% off, mostly too low, and misses). Without Au and Ag r²SCAN+rVV10's error is 32%, which would miss. The 31 on bare oxides and graphite were 18% off, which passes (rev-vdW-DF2 was 29% off, and misses). The 20 prefactors of desorption were 1.5 decades off, mostly too high, which only just passes, but is no better than guessing one value for all. The 16 free-energy barriers to a first reaction on metals were 26% off, mostly too low, which misses (rev-vdW-DF2 was 26% off, mostly too low, and misses). The 14 free-energy barriers to a layer's decomposition on metals were 51% off, mostly too high, which misses, and is no better than guessing one value for all (rev-vdW-DF2 was 50% off, and misses). The worst was four times too high, in a perfect layer that left its fragments no free site, and 3 more layers gave no value. The 10 chances that a precursor reacts at a collision were 4.2 decades off, too high in 8, which misses, and is no better than guessing one value for all (rev-vdW-DF2 was 4.0 decades off, too high in 8, and misses). About half of those references are our estimates from the dose that saturates a face, whereas the calculation is for its best site. The 12 chances that H₂ or CH₄ reacts at a collision with a metal were 1.6 decades off, too high in 12, which passes (rev-vdW-DF2 was 1.0 decades off, too high in 10, and passes). The 43 full layers' densities were 27% off, which misses. On metals the outcome was right for 42 of 43 molecules that react on heating, and 18 of 27 that leave whole, which misses. Another 5 of its slowest cases hadn't ended. No rate was checked for a precursor of Mo, Ru or Hf, on a native oxide, or for any precursor on a layer.", "Of 30 random early layers that were searched again, twice as hard and from another seed, 28 (nine on conductors) were compared in r²SCAN+rVV10, as the other two had since been given another form. The full layer's count changed in 10 (36%), by one molecule in seven and by two in three, so its density is rough. At the same coverage the mean energy of adding moved by 0.05 eV on average (4% of its mean size), either way. The first molecule's moved by over 0.1 eV in five, and by 0.69 eV (32%) at most.", "This is one patch of 1.5 nm² of one glass, whose sites differ from each other and from other patches'. All of its W is W(VI), where a real native oxide has lower oxides and the metal beneath it, which can take or give electrons.", "Every molecule takes one form, that of the first on the clean face, and counts only if it lies about as close to the face as that. Later reactions, such as further bonds to the face or cross-links, are left out, as are the barriers to adding each molecule. The cell holds a whole number of molecules, so the density comes in steps of 0.68 per nm². A real layer has disorder and gaps that so small a cell can't show.", "Energies are electronic ones, extrapolated to no smearing, with no zero-point, thermal or entropy terms and no spin–orbit coupling. They hold for this slab and coverage, and the slab's size wasn't varied for this case.", "These are calculated steps on ideal slabs, and no forecast of whether or where a film grows, even where the methods agree. A rule that we built on such steps called 22 of 50 published cases of selective deposition rightly (44%), where always saying “no selectivity” gets 25."], "doubts": ["Some of these results are doubtful; see the notes after them."], "coverages": {"about": "An energy of adding is the equation's, for each molecule that was added since the row before, and is negative where that is favourable. Heights are those of each molecule's top atom above the clean face's four highest heavy atoms. The hidden share and the widest opening (a circle's diameter) are of the molecules' van der Waals spheres, seen from straight above. The spacing is the mean distance to the nearest molecule's foot. Charges are Bader's, for each molecule's largest fragment. All but the energies are r²SCAN+rVV10's.", "in_order": [{"molecules": 0, "per_nm2": 0.0, "protons_on_the_face": {"O–H": 6}, "dipole_e_Å": 0.36, "levels_from_the_vacuum_eV": {"highest_filled": -8.19, "lowest_empty": -5.36}}, {"molecules": 1, "per_nm2": 0.7, "energy_of_adding_eV": {"r²SCAN+rVV10": -0.11, "rev-vdW-DF2": -0.1, "optB88-vdW": -0.24, "HSE06-D3(BJ)": -0.34, "ωB97M-V": -0.11}, "bonds_to_the_face": {"S–W": {"for_each_molecule": 1.0, "mean_Å": 2.39}}, "heights_Å": [2.6], "spacing_Å": 13.0, "hidden_share": 0.22, "widest_opening_Å": 8.5, "charge_e": -0.29, "protons_on_the_face": {"O–H": 5}, "dipole_e_Å": 0.51, "levels_from_the_vacuum_eV": {"highest_filled": -6.69, "lowest_empty": -5.18}}, {"molecules": 2, "per_nm2": 1.4, "bonds_to_the_face": {"S–W": {"for_each_molecule": 1.0, "mean_Å": 2.37}}, "heights_Å": [2.9, 3.2], "spacing_Å": 3.8, "hidden_share": 0.45, "widest_opening_Å": 7.7, "charge_e": -0.24, "protons_on_the_face": {"O–H": 4}, "dipole_e_Å": 0.67, "levels_from_the_vacuum_eV": {"highest_filled": -6.53, "lowest_empty": -4.98}}, {"molecules": 3, "per_nm2": 2.0, "bonds_to_the_face": {"S–W": {"for_each_molecule": 1.0, "mean_Å": 2.38}}, "heights_Å": [3.2, 4.0, 4.5], "spacing_Å": 3.9, "hidden_share": 0.54, "widest_opening_Å": 5.9, "charge_e": -0.26, "protons_on_the_face": {"O–H": 3}, "dipole_e_Å": 0.79, "levels_from_the_vacuum_eV": {"highest_filled": -6.43, "lowest_empty": -4.86}}, {"molecules": 4, "per_nm2": 2.7, "bonds_to_the_face": {"S–W": {"for_each_molecule": 1.0, "mean_Å": 2.36}}, "heights_Å": [4.0, 4.2, 4.4, 5.2], "spacing_Å": 3.5, "hidden_share": 0.65, "widest_opening_Å": 5.6, "charge_e": -0.25, "protons_on_the_face": {"O–H": 2}, "dipole_e_Å": 1.1, "levels_from_the_vacuum_eV": {"highest_filled": -5.77, "lowest_empty": -4.48}}, {"molecules": 5, "per_nm2": 3.4, "bonds_to_the_face": {"S–W": {"for_each_molecule": 1.2, "mean_Å": 2.45}}, "heights_Å": [4.0, 4.0, 5.1, 5.3, 5.3], "spacing_Å": 3.5, "hidden_share": 0.74, "widest_opening_Å": 4.8, "charge_e": -0.27, "protons_on_the_face": {"O–H": 1}, "dipole_e_Å": 1.24, "levels_from_the_vacuum_eV": {"highest_filled": -5.78, "lowest_empty": -4.32}}, {"molecules": 6, "per_nm2": 4.1, "is": "the full layer", "bonds_to_the_face": {"S–W": {"for_each_molecule": 1.2, "mean_Å": 2.42}}, "heights_Å": [4.0, 4.1, 4.2, 5.1, 5.2, 5.3], "spacing_Å": 3.2, "hidden_share": 0.91, "widest_opening_Å": 2.0, "charge_e": -0.25, "dipole_e_Å": 1.38, "levels_from_the_vacuum_eV": {"highest_filled": -5.44, "lowest_empty": -4.15}}]}, "full_layer": {"criterion": "By our own criterion the layer is full once further molecules would each gain over 0.5 eV less than the first, on average. That is the least limit that we use.", "molecules": 6, "per_nm2": 4.1, "beyond": "The search saw no open site left of the sort that this form needs.", "count_by_each_method_among_the_listed_coverages": {"r²SCAN+rVV10": 6, "rev-vdW-DF2": 6, "optB88-vdW": 6, "HSE06-D3(BJ)": 4, "ωB97M-V": 6}}, "values": [{"quantity": "the energy of adding the first molecule", "eV": {"r²SCAN+rVV10": -0.11, "rev-vdW-DF2": -0.1, "optB88-vdW": -0.24, "HSE06-D3(BJ)": -0.34, "ωB97M-V": -0.11}, "agreement": "The slab's 5 methods with dispersion agree on the sign, and span 0.24 eV, or 218% of r²SCAN+rVV10's value."}, {"quantity": "the mean energy of adding a molecule, up to the full layer", "eV": {"r²SCAN+rVV10": 0.17, "rev-vdW-DF2": 0.13, "optB88-vdW": -0.01, "HSE06-D3(BJ)": 0.02, "ωB97M-V": 0.16}, "agreement": "The slab's 5 methods with dispersion lie on both sides of zero, and span 0.18 eV, or 106% of r²SCAN+rVV10's value."}], "notes": ["HSE06-D3(BJ)'s values are less sure, since the program warned of the clean slab, the cell with 1 molecule, the cell with 2 molecules, the cell with 3 molecules, the cell with 4 molecules, the cell with 5 molecules, the cell with 6 molecules and the layer with a hole (dispersion reference change)."], "structure": {"about": "The full layer as r²SCAN+rVV10 relaxed it, in Å, without the hydrogens on carbon. The vacuum lies along +z.", "cell_in_the_plane": [[13.0, 0.0], [-6.5, 11.26]], "molecules": ["C 0.32 14.51 21.34; C -0.42 14.26 20.03; C 0.41 13.43 19.05; C -0.31 13.19 17.73; S 0.82 12.35 16.57", "C 9.05 7.22 21.55; C 8.61 7.51 20.13; C 8.13 6.26 19.40; C 7.78 6.55 17.96; S 7.29 5.02 17.09", "C -0.46 9.20 20.21; C -0.57 9.54 18.73; C -0.74 8.30 17.86; C -0.86 8.69 16.40; S -0.85 7.20 15.32", "C 12.93 4.76 21.32; C 12.47 5.28 19.96; C 11.64 4.26 19.19; C 11.21 4.79 17.84; S 10.15 3.56 17.01", "C 4.89 9.36 20.09; C 4.36 7.99 19.71; C 3.58 8.03 18.41; C 3.12 6.65 17.97; S 2.33 6.82 16.33", "C 2.03 -0.10 20.14; C 2.77 0.80 19.17; C 1.85 1.80 18.49; C 2.57 2.61 17.42; S 1.47 3.92 16.79"], "atoms_of_the_face_that_they_are_bonded_to": "W -0.74 8.19 13.20; W 2.92 5.08 14.96; W 6.84 1.83 14.36; W 5.95 5.61 15.27; W 0.50 2.90 14.51; W 10.28 3.70 14.70"}, "notes_on_the_results": {"doubts": ["By r²SCAN+rVV10 this form wouldn't be taken up in 100 s at 100 Pa and then stay for a second, between 100 and 300 °C, so the layer may not form.", "At 200 °C, with the inhibitor at 100 Pa and what it gives off at 0.1 Pa, this layer's free energy is about 1.0 eV a cell above that of a layer of 2 molecules, by r²SCAN+rVV10 and a lone molecule's thermal terms. So it would fill only with more of the inhibitor, or less of that gas.", "D3's coefficients for W switch near these structures, by a step of about 0.13 eV for each such atom, so HSE06-D3(BJ)'s values are less sure."]}, "run_times": ["search for a layer's packing with the learned potential PET-MAD and D3(BJ), 7 runs (119 to 203 atoms): 5 to 817 s each on 32 vCPUs (AMD EPYC, Intel Xeon).", "r²SCAN+rVV10 relaxation, with the learned potential PET-MAD choosing the steps, 6 runs (105 to 177 atoms): 30 to 182 s each on 16 vCPUs (AMD EPYC).", "r²SCAN+rVV10 single point, with a search for lower electronic states, 9 runs (105 to 177 atoms): 111 to 309 s each on 16 vCPUs (AMD EPYC, Intel Xeon).", "anneals by molecular dynamics, and relaxations with a learned potential, and not DFT, 6 runs (117 to 177 atoms): 149 to 183 s each on one shared H100.", "r²SCAN+rVV10 start of a relaxation, with the learned potential PET-MAD choosing the steps, 30 runs (117 to 177 atoms): 100 to 304 s each on 16 vCPUs (AMD EPYC, Intel Xeon).", "r²SCAN+rVV10 relaxation of a molecule in the DFT code, with the learned potential PET-MAD choosing the steps, 2 runs (3 to 15 atoms): 24 to 29 s each on 8 vCPUs (AMD EPYC).", "r²SCAN+rVV10 single point of a molecule in the DFT code, with a search for lower electronic states, 2 runs (3 to 15 atoms): 23 to 27 s each on 8 vCPUs (AMD EPYC).", "search for a layer's weakest molecule with the learned potential PET-MAD and D3(BJ) (189 atoms): 115 s on 16 vCPUs (AMD EPYC).", "rev-vdW-DF2 single point, with a search for lower electronic states, 7 runs (105 to 177 atoms): 53 to 165 s each on 16 vCPUs (AMD EPYC, Intel Xeon).", "optB88-vdW single point, with a search for lower electronic states, 7 runs (105 to 177 atoms): 52 to 93 s each on 16 vCPUs (AMD EPYC, Intel Xeon).", "HSE06-D3(BJ) single point, with a search for lower electronic states, 7 runs (105 to 177 atoms): 17 to 21 s each on one H200.", "ωB97M-V single point, with a search for lower electronic states, 7 runs (105 to 177 atoms): 55 to 81 s each on one H200.", "rev-vdW-DF2 single point of a molecule in the DFT code, with a search for lower electronic states, 2 runs (3 to 15 atoms): 18 to 24 s each on 8 vCPUs (AMD EPYC, Intel Xeon).", "optB88-vdW single point of a molecule in the DFT code, with a search for lower electronic states, 2 runs (3 to 15 atoms): 17 to 21 s each on 8 vCPUs (AMD EPYC, Intel Xeon).", "HSE06-D3(BJ) single point of a molecule in the DFT code, with a search for lower electronic states, 2 runs (3 to 15 atoms): 27 to 32 s each on 8 vCPUs (AMD EPYC, Intel Xeon).", "ωB97M-V single point of a molecule in the DFT code, with a search for lower electronic states, 2 runs (3 to 15 atoms): 58 to 72 s each on 8 vCPUs (AMD EPYC, Intel Xeon)."]}